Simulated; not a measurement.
{"formula": "PbGeS3", "space_group": "P2_1/c", "property": "one free layer's structure and bands, and the energy to peel it off the crystal", "method": {"name": "r²SCAN+rVV10, with HSE06 for the gap that is marked so", "program": "dft", "known_error": "In our tests its exfoliation energies lay within the wide scatter of measurements for three crystals and 35% under the one measurement for a fourth, the gaps of 11 monolayers were on average a fifth narrower than tunnelling spectra give on a substrate (which itself narrows them), and the ionisation energies of three dichalcogenides were within 0.15 eV of the usual values on a substrate, so that with the narrow gaps their affinities came out 0.4 to 0.6 eV too large, while wide-gap BN's ionisation energy was 1.5 eV too small. Those tests were all without HSE06."}, "notes": ["The layer's other figures leave out spin–orbit coupling.", "The layer was relaxed with about 14 Å of vacuum between its images, keeping its symmetry, and wasn't tested for distortions or unstable vibrations. Its cell is converged to about 0.3% by its stress, with any steps made between relaxations in fixed cells.", "The space group and the ground state are the bulk crystal's, as are the sizes of the errors in the later notes, though their warnings about the method hold for the layer too.", "The remaining notes are on the crystal's structure and ground state.", "The gap in r²SCAN+rVV10 is typically 20 to 30% too narrow, by our tests."], "caution": "Some of these results are doubtful; see the notes after them.", "structure": {"free_layer": {"layer_group_in_its_standard_setting": "p2_1/b11", "cell": {"a": 6.84, "b": 10.393, "gamma": 90.0}, "columns": ["element", "x", "y", "height_Å"], "atoms": [["Pb", 0.2451, 0.4257, -0.918], ["Pb", 0.7451, 0.0743, -0.918], ["Pb", 0.2549, 0.9257, 0.918], ["Pb", 0.7549, 0.5743, 0.918], ["Ge", 0.4, 0.7879, -2.271], ["Ge", 0.9, 0.7121, -2.271], ["Ge", 0.1, 0.2879, 2.271], ["Ge", 0.6, 0.2121, 2.271], ["S", 0.1595, 0.7229, -3.632], ["S", 0.6595, 0.7771, -3.632], ["S", 0.3509, 0.9891, -1.627], ["S", 0.8509, 0.5109, -1.627], ["S", 0.3949, 0.6755, -0.408], ["S", 0.895, 0.8245, -0.408], ["S", 0.1051, 0.1755, 0.408], ["S", 0.6051, 0.3245, 0.408], ["S", 0.1491, 0.4891, 1.627], ["S", 0.6491, 0.0109, 1.627], ["S", 0.3405, 0.2229, 3.632], ["S", 0.8405, 0.2771, 3.632]], "relaxed_in": "r²SCAN+rVV10"}, "bulk_crystal": {"cell": {"a": 7.247, "b": 10.397, "c": 6.853, "beta": 105.4}, "sites": [["Pb", "4e", 0.1389, 0.0809, 0.2805], ["Ge", "4e", 0.3187, 0.7055, 0.4916], ["S", "4e", 0.0573, 0.6785, 0.9135], ["S", "4e", 0.2312, 0.5064, 0.4135], ["S", "4e", 0.4862, 0.2187, 0.6902]], "relaxed_in": "r²SCAN+rVV10", "starting_structure": "a calculated one from the Materials Project"}}, "values": {"exfoliation_energy_meV_per_Å2": 24.8, "exfoliation_energy_meV_per_atom": 88, "layer_band_gap_eV": 2.65, "layer_gap_is_direct": true, "layer_valence_top_at": "Γ", "layer_conduction_bottom_at": "Γ", "layer_band_gap_hse06_eV": 3.14, "layer_band_gap_with_spin_orbit_eV": 2.38, "layer_ionisation_energy_eV": 6.17, "layer_electron_affinity_eV": 3.52, "layer_magnetic_order": "none", "layer_thickness_between_outermost_nuclei_Å": 7.26, "layer_strain_when_freed_percent": {"least": -0.2, "greatest": 0.0}, "layer_spacing_in_the_crystal_Å": 6.99, "shortest_contact_between_layers_Å": 3.45}, "ground_state": {"method": "r²SCAN+rVV10", "program": "dft", "energy_above_hull_meV_per_atom": 0, "magnetic_order": "none"}, "notes_on_the_results": {"notes": ["Where the edges lie is less sure than the gap, since other valleys may come close.", "In HSE06, by the DFT code, at the same positions and without spin–orbit coupling, the layer's gap is 3.14 eV, direct or nearly so. The crystal's gap in HSE06 is 2.70 eV.", "In the DFT code's r²SCAN+rVV10, the layer's gap is 2.38 eV with spin–orbit coupling and 2.65 eV without.", "The shortest contact between the crystal's layers is Pb–S, which may be partly a chemical bond, unlike those in the van der Waals crystals of our tests.", "The remaining notes are on the crystal's structure and ground state.", "Learned potentials relaxed some other structures of this formula and put them higher, and DFT didn't calculate them, so one may still be lower."]}, "run_times": {"this_property": ["r²SCAN+rVV10 single point, 12 runs (20 atoms): from 8 s (48 k-points) to 16 s (12 k-points, cell with vacuum) on 16 vCPUs (AMD EPYC), summing to 1.9 min.", "r²SCAN+rVV10 single point (20 atoms, 6 k-points, cell with vacuum): 29 s on 4 vCPUs (AMD EPYC).", "r²SCAN+rVV10 relaxation in a fixed cell, 4 runs (20 atoms, 12 k-points, cell with vacuum): from 16 s to 22 s (both of those: 5 steps) on 16 vCPUs (AMD EPYC), summing to 77 s.", "r²SCAN+rVV10 single point with band energies, 4 runs (20 atoms, cell with vacuum): from 20 s (8 k-points, bands at 29 k-points) to 25 s (12 k-points, bands at 29 k-points) on 16 vCPUs (AMD EPYC), summing to 87 s.", "HSE06 single point with band energies, 2 runs (20 atoms): 33 s (24 k-points, bands at 1 k-point) and 43 s (4 k-points, bands at 2 k-points, cell with vacuum) on 32 vCPUs (AMD EPYC).", "r²SCAN+rVV10+SOC single point with band energies, 2 runs (20 atoms, 6 k-points, cell with vacuum): 43 s (with a search for the band edges over many further k-points) and 48 s (bands at 12 k-points) on 16 vCPUs (AMD EPYC).", "Together these used 2.4 vCPU-hours."]}}